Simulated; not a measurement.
{"formula": "V12AuGa3", "space_group": "Pmmm", "property": "Bader charges", "method": {"name": "r²SCAN, with Bader's analysis of the density", "program": "our DFT code", "known_error": "In our tests on over 100 crystals, our DFT code's and VASP's mean charges of an element differed by 0.01 e in the median, and by about 0.3 e at most, in perchlorates, where our DFT code's match a calculation with all the electrons."}, "notes": ["Sites are numbered by element in the order of the structure's list, and are given only where an element's atoms differ by 0.05 e or more.", "A Bader charge is not an oxidation state: in a salt it's usually smaller, and in an alloy it also counts how the atoms share the space.", "Our own script averages the atoms' charges, and gives any maximum of the density on a bond between two like atoms of a non-metal or metalloid to those atoms.", "Electrons between the atoms, as in an electride, count as an atom's unless the density has a maximum there.", "The values leave out spin–orbit coupling.", "The remaining notes are on the crystal's structure and ground state.", "r²SCAN can give a metal moments that are too large, or that the real one lacks, and can choose the wrong order."], "caution": "The crystal's structure or ground state is in some doubt; see the notes after the results.", "structure": {"cell": {"a": 4.821, "b": 4.816, "c": 9.654}, "sites": [["V", "2i", 0.248, 0, 0], ["V", "2j", 0.2502, 0, 0.5], ["V", "2r", 0, 0.5, 0.1248], ["V", "2r", 0, 0.5, 0.3733], ["V", "4v", 0.5, 0.2496, 0.2528], ["Au", "1f", 0.5, 0.5, 0], ["Ga", "1h", 0.5, 0.5, 0.5], ["Ga", "2q", 0, 0, 0.2505]], "relaxed_in": "r²SCAN", "starting_structure": "a calculated one from the Alexandria database"}, "values": {"mean_charges_e": {"V": 0.47, "Au": -2.04, "Ga": -1.19}, "charges_of_unlike_sites_e": {"V1": 0.53, "V2": 0.41, "V3": 0.56, "V4": 0.39, "V5": 0.46}, "mean_basin_volumes_Å3": {"V": 12.4, "Au": 22.3, "Ga": 17.9}}, "ground_state": {"method": "r²SCAN", "program": "our DFT code", "energy_above_hull_meV_per_atom": 20, "magnetic_order": "antiferromagnetic"}, "notes_on_the_results": {"notes": ["The remaining notes are on the crystal's structure and ground state.", "In its magnetic order, a distortion shifts atoms by up to 0.08 Å, which is averaged out in the structure that is given."]}, "run_times": {"this_property": ["Our DFT code, r²SCAN single point with Bader charges (16 atoms, 432 k-points, spin-polarised): 11 min on 16 vCPUs (Intel Xeon)."]}}